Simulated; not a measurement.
{"formula": "Cs2RbBi", "space_group": "P6_3/mmc", "property": "refractive index and optical absorption", "method": {"name": "r²SCAN+rVV10 by independent particles, moved to HSE06's gap, without excitons, local fields, phonons or spin–orbit coupling", "program": "dft", "known_error": "In our test on PbTe, whose gap spin–orbit coupling nearly closes, this method falsely made it a solar cell of 28% efficiency."}, "notes": ["If p, d or f levels of Bi form a band edge, spin–orbit coupling mixes them, which can brighten a weak or forbidden transition, though not one that parity forbids, and can shrink the spread between polarisations.", "The remaining notes are on the crystal's structure and ground state.", "Without spin–orbit coupling, the gap in r²SCAN+rVV10 of a compound of Pb, Bi or Po can be far wider than the real one, as it is in PbTe and Bi₂Te₃.", "With spin–orbit coupling a gap in r²SCAN+rVV10 is usually too narrow, so it needn't be nearer the real one than the gap without."], "caution": "Some of these results are doubtful; see the notes after them.", "values": {"refractive_index_at_long_wavelengths": 2.75, "electronic_permittivity": 7.57, "refractive_index_at_589_nm": 2.0, "refractive_index_at_589_nm_by_polarisation": {"across c": 1.64, "along c": 2.58}, "birefringence_at_long_wavelengths": 0.124, "birefringence_at_589_nm": 0.939, "abbe_number": null, "onset_of_direct_absorption_at_1_per_μm_eV": 0.73, "onset_above_band_gap_eV": 0.37, "onset_of_direct_absorption_at_10_per_μm_eV": 1.53, "direct_absorption_at_589_nm_per_μm": 14, "efficiency_of_an_ideal_solar_cell_0.5_μm_thick_by_direct_absorption_percent": 6.5}, "structure": {"cell": {"a": 6.466, "c": 11.914}, "sites": [["Cs", "4f", "1/3", "2/3", 0.5841], ["Rb", "2b", 0, 0, 0.25], ["Bi", "2c", "1/3", "2/3", 0.25]], "relaxed_in": "r²SCAN+rVV10", "starting_structure": "a calculated one, made by putting other elements into a structure from the Materials Project or the Crystallography Open Database and relaxing it with the learned potential PET-OMat"}, "ground_state": {"method": "r²SCAN+rVV10", "program": "dft", "energy_above_hull_meV_per_atom": 15, "magnetic_order": "none"}, "notes_on_the_results": {"notes": ["Spin–orbit coupling takes much of HSE06's gap, so this spectrum, which lacks it, may be far from the real one.", "Every transition is moved up by 0.19 eV, which makes the least direct gap 0.58 eV, as in HSE06. The band gap in HSE06 is 0.36 eV, and without phonons nothing is absorbed between the two.", "The transition across r²SCAN+rVV10's least direct gap, at Γ, is forbidden or nearly so: its Kane energy 2|p|²/m is under 0.01 eV. The first transition at that point whose mean Kane energy is 1 eV or more lies 0.31 eV higher.", "Some polarisation reaches 1 per μm at 0.63 eV, and at 0.90 eV all of them do, a spread of 0.28 eV. By axis, it is first reached at 0.90 eV across c and 0.63 eV along c.", "Up to 8 eV, the mean ε₂, smoothed by 0.1 eV, has 5 peaks, of which the lowest in energy and the most prominent are 8.3 at 1.8 eV, 5.3 at 2.4 eV, 8.3 at 2.8 eV and 8.6 at 3.3 eV.", "Light of 589 nm lies above the direct gap, so the index there is the real part of a complex one, which we haven't tested and which can change fast with the wavelength. The mean index rises by 0.2817 from 656 to 486 nm, for an Abbe number of 3.7, which doesn't count, since the crystal absorbs at or near those wavelengths.", "Sunlight (AM1.5G) offers 67.4 mA/cm² above the band gap of 0.36 eV, of which a film 500 nm thick on a mirror, with no reflection at its front, absorbs 58.0 by direct transitions. With only the radiative loss of a perfect absorber with that gap, a film's efficiency would be 6.5%.", "Spin–orbit coupling, which is left out, narrows the least direct gap by 0.49 eV, and may move the onsets by as much. A solar cell's efficiency could be far from this one.", "Spin–orbit coupling may invert these bands, which would make this spectrum's edge false.", "The onsets share the error of HSE06's gap. In our tests on 27 semiconductors to which it gave under 1 eV, HSE06 missed the measured gap by 0.2 eV on average.", "The remaining notes are on the crystal's structure and ground state.", "Spin–orbit coupling takes the ground state's density of states at the Fermi level from 0.00 to 0.95 per eV per atom."]}, "run_times": {"this_property": ["HSE06 single point with band energies, 2 runs (8 atoms, 75 k-points): 22 s (bands at 3 k-points) and 43 s (bands at 5 k-points) on 16 vCPUs.", "r²SCAN+rVV10 single point with independent-particle optics (8 atoms, 108 k-points, 112 bands, k·p interpolation between the k-points): 70 s on 4 vCPUs (Intel Xeon).", "r²SCAN+rVV10 single point with independent-particle optics (8 atoms, 108 k-points, 1 k-point for the optics, 13 empty bands): 32 s on 4 vCPUs (Intel Xeon).", "Together these used 24 vCPU-minutes."]}}